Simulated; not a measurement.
{"formula": "RuPdGa2", "space_group": "P4/mmm", "property": "relaxed structure and formation energy", "method": {"name": "r²SCAN", "program": "dft", "known_error": "On alloys and other crystals with few anions or none in our tests, it missed measured formation enthalpies by 0.05 eV per atom and volumes by 1.5% on average. Its competing phases and elements may have used any of our builds. Put on one zero, their energies agreed within 0.13 meV per atom in nine of ten, but about one magnetic run in fifty ended in another state."}, "notes": ["A learned potential took the relaxation's first steps, and DFT finished it. No distortion of lower symmetry was looked for, except any that an order of spins or orbitals brings, so the crystal may be unstable against one.", "The hull is built from a list of measured and predicted phases of these elements, in the same method. Most of those were relaxed by a learned potential and then loosely by DFT, which in a few left the potential's cell as it was.", "In our tests the cohesive energies of 22 transition metals missed by 0.4 eV per atom on average, and a compound carries its elements' errors in proportion.", "The states at the Fermi level are averaged over about 0.1 eV.", "The formation energy is relative to hcp Ru, fcc Pd (ferromagnetic in r²SCAN, unlike the real metal; the moments lower that metal by about 10 meV per Pd atom) and α-Ga."], "caution": "Some of these results are doubtful; see the notes after them.", "values": {"formation_energy_eV_per_atom": -0.513, "energy_above_hull_meV_per_atom": 21, "cohesive_energy_eV_per_atom": 4.53, "band_gap_eV": 0.0, "states_at_fermi_level_per_eV_per_atom": 0.22, "unenhanced_sommerfeld_coefficient_mJ_per_K2_per_mol_of_atoms": 0.53, "density_g_per_cm3": 10.34, "volume_Å3_per_atom": 13.93, "magnetic_order": "none", "dimensions_of_bonding": 3, "is_polar": false, "nearest_neighbours_Å": {"Ru–Ga": 2.58, "Pd–Ga": 2.68}, "neighbours": {"Ru": "8 Ga at 2.58 Å, 2 Pd at 2.98 Å and 4 Ru at 3.06 Å", "Pd": "8 Ga at 2.68 Å, 2 Ru at 2.98 Å and 4 Pd at 3.06 Å", "Ga": "4 Ru at 2.58 Å, 4 Pd at 2.68 Å and 5 Ga (1 at 2.81 and 4 at 3.06 Å)"}, "lowest_mixture_of_other_formulas": [{"formula": "Ru2PdGa3", "space_group": "Cmmm", "share_of_atoms": 0.75, "formation_energy_eV_per_atom": -0.494, "structure_is_by_analogy": true}, {"formula": "PdGa", "space_group": "P2_13", "share_of_atoms": 0.25, "formation_energy_eV_per_atom": -0.656, "structure_is_from": "the Materials Project"}], "energy_above_that_mixture_meV_per_atom": 21}, "structure": {"cell": {"a": 3.057, "c": 5.963}, "sites": [["Ru", "1a", 0, 0, 0], ["Pd", "1b", 0, 0, 0.5], ["Ga", "2h", 0.5, 0.5, 0.2353]], "relaxed_in": "r²SCAN", "before_relaxation": {"source": "a calculated one from the Alexandria database", "space_group": "P4/mmm", "cell": {"a": 3.088, "c": 6.028}, "sites": [["Ru", "1a", 0, 0, 0], ["Pd", "1b", 0, 0, 0.5], ["Ga", "2h", 0.5, 0.5, 0.2359]]}}, "notes_on_the_results": {"notes": ["Learned potentials relaxed some other structures of this formula and put them higher, and DFT didn't calculate them, so one may still be lower. The nearest is in space group Fm-3m, and is estimated to lie about 50 meV per atom higher.", "The relaxed crystal is itself among the listed phases, one from Alexandria.", "No lower state came from starting with parallel spins.", "Its electrons could fill whole bands, but these overlap the next by at least 1.78 eV."]}, "run_times": {"relaxation_and_ground_state": ["The learned potential PET-MAD, first guess at the structure, which DFT may not use (4 atoms): 13 s on 4 vCPUs (Intel Xeon).", "r²SCAN single point, 4 runs (4 atoms): from 4 s (512 k-points, light settings) to 8 s (512 k-points, spin-polarised, light settings) on 4 vCPUs (Intel Xeon), summing to 23 s.", "r²SCAN relaxation (4 atoms, 648 k-points, 5 steps): 6 s on 4 vCPUs (AMD EPYC 9R45).", "r²SCAN relaxation (4 atoms, 3,600 k-points, 4 steps): 7 s on 16 vCPUs (AMD EPYC).", "r²SCAN single point with band energies (4 atoms, 810 k-points, bands at 337 k-points): 3 s on one H100 GPU.", "Together these used 4.7 vCPU-minutes and 3 s of an H100."]}}